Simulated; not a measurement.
{"formula": "AgBiF4", "space_group": "I4_1/amd", "property": "refractive index and optical absorption", "method": {"name": "r²SCAN by independent particles, moved to HSE06's gap, without excitons, local fields, phonons or spin–orbit coupling", "program": "dft", "known_error": "In our tests on 54 crystals with direct gaps over 1.2 eV, it missed the refractive index measured below the gap by 3% on average, while Abbe numbers were about a quarter too high, and absorption near the edge was often only half the measured."}, "notes": ["If p, d or f levels of Bi form a band edge, spin–orbit coupling mixes them, which can brighten a weak or forbidden transition, though not one that parity forbids, and can shrink the spread between polarisations.", "The onsets share the error of HSE06's gap. In our tests on 56 compounds of Tl, Pb or Bi, HSE06 without spin–orbit coupling missed the measured gap by 0.5 eV on average, and was usually too wide.", "Coordinates of k are in the reciprocal axes of the conventional cell.", "The remaining notes are on the crystal's structure and ground state.", "r²SCAN puts Cu's and Ag's filled d levels too high, so such a compound's gap is typically 1 to 2 eV too narrow, and can close.", "With spin–orbit coupling a gap in r²SCAN is usually too narrow, so it needn't be nearer the real one than the gap without."], "caution": "Some of these results are doubtful; see the notes after them.", "values": {"refractive_index_at_long_wavelengths": 1.76, "electronic_permittivity": 3.08, "refractive_index_at_589_nm": 1.78, "refractive_index_at_589_nm_by_polarisation": {"across c": 1.78, "along c": 1.79}, "birefringence_at_long_wavelengths": 0.005, "birefringence_at_589_nm": 0.005, "abbe_number": 40, "onset_of_direct_absorption_at_1_per_μm_eV": 4.89, "onset_above_band_gap_eV": 0.11, "onset_of_direct_absorption_at_10_per_μm_eV": 5.32, "direct_absorption_at_589_nm_per_μm": 0, "efficiency_of_an_ideal_solar_cell_0.5_μm_thick_by_direct_absorption_percent": 0.0}, "structure": {"origin_choice": 2, "cell": {"a": 5.708, "c": 11.148}, "sites": [["Ag", "4a", 0, 0.75, 0.125], ["Bi", "4b", 0, 0.25, 0.375], ["F", "16f", 0.2728, 0, 0]], "relaxed_in": "r²SCAN", "starting_structure": "a calculated one from the Open Quantum Materials Database"}, "ground_state": {"method": "r²SCAN", "program": "dft", "energy_above_hull_meV_per_atom": 17, "magnetic_order": "none"}, "notes_on_the_results": {"notes": ["Every transition is moved up by 1.40 eV, which makes the least direct gap 4.87 eV, as in HSE06. The band gap in HSE06 is 4.78 eV, and without phonons nothing is absorbed between the two.", "The transition across r²SCAN's least direct gap, at a point near k = (0.56, 0, 0), is weak: its Kane energy 2|p|²/m is 0.11 eV, as a mean over polarisations (0.16 across c and 0.00 along c). The first transition at that point whose mean Kane energy is 1 eV or more lies 2.22 eV higher.", "Some polarisation reaches 1 per μm at 4.87 eV, and at 5.06 eV all of them do, a spread of 0.19 eV. By axis, it is first reached at 4.87 eV across c and 5.06 eV along c.", "Up to 12 eV, the mean ε₂, smoothed by 0.1 eV, has peaks of 0.74 at 5.4 eV, 4.7 at 8.1 eV and 3.3 at 9.6 eV.", "Spin–orbit coupling, which is left out, narrows the least direct gap by 0.66 eV, and may move the onsets by as much."]}, "run_times": {"this_property": ["HSE06 single point with band energies (12 atoms, 32 k-points, bands at 3 k-points): 11 s on 16 vCPUs (AMD EPYC).", "r²SCAN single point with independent-particle optics (12 atoms, 5×5×5 k-mesh, 101 bands, k·p interpolation between the k-points): 35 s on 4 vCPUs (AMD EPYC).", "r²SCAN single point with independent-particle optics (12 atoms, 5×5×5 k-mesh, 1 k-point for the optics, 20 empty bands): 11 s on 4 vCPUs (AMD EPYC).", "Together these used 6.0 vCPU-minutes."]}}